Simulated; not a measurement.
{"formula": "NbRh", "space_group": "P4/mmm", "property": "surface energy and work function", "of": {"face": "(1 0 1)", "termination": "NbRh, with NbRh at 2.29 Å beneath it as cut"}, "method": {"name": "r²SCAN on a slab", "program": "dft", "known_error": "In our r²SCAN tests, work functions were 0.2 eV too low on average and up to 0.7 (37 faces of 16 crystals), and five elements' mean surface energies within 21% of measurement; compounds' are untested."}, "notes": ["The surface stress is rough: in our test on one face of a metal, it went from 0.8 to 1.9 N/m with the mesh and the thickness.", "The cut breaks 29.3 Nb–Rh (2.79 Å), 7.3 Nb–Nb (2.85 Å) and 7.3 Rh–Rh (2.85 Å) bonds per nm², for the two new faces together.", "The slab is bare and stoichiometric. A learned potential (PET-OMat) chose its cut and starting positions, from which r²SCAN relaxed it. A reconstruction may have been missed, and no other thickness was tried."], "structure": {"cell": {"a": 2.849, "c": 3.851}, "sites": [["Nb", "1a", 0, 0, 0], ["Rh", "1d", 0.5, 0.5, 0.5]], "relaxed_in": "r²SCAN", "starting_structure": "a measured one from the Crystallography Open Database", "slab": {"atoms": 14, "thickness_A": 16.0, "surface_cell": {"a": 2.85, "b": 4.79, "gamma": 90.0}}}, "values": {"surface_energy_J_per_m2": 2.38, "work_function_eV": 4.53, "tensile_surface_stress_averaged_over_directions_N_per_m": 2.0, "outer_atoms_move_out_from_slab_middle_A": {"Nb": -0.1, "Rh": -0.08}}, "ground_state": {"method": "r²SCAN", "program": "dft", "energy_above_hull_meV_per_atom": 0, "magnetic_order": "none"}, "run_times": {"this_property": ["The learned potential PET-OMat, first guess at the structure, which DFT may not use (2 atoms): 10 s on 4 vCPUs (AMD EPYC).", "The learned potential PET-OMat, screening and relaxations of candidate slabs, 3 runs (at most 112 atoms): from 16 s (1 face) to 63 s (12 faces) on 16 vCPUs (AMD EPYC), summing to 97 s.", "r²SCAN relaxation in a fixed cell, 4 runs (cell with vacuum, 4 steps): from 37 s (14 atoms, 104 k-points) to 64 s (10 atoms, 130 k-points) on 16 vCPUs (AMD EPYC), summing to 3.4 min.", "r²SCAN relaxation in a fixed cell (8 atoms, 169 k-points, cell with vacuum, 5 steps): 1.9 min on 4 vCPUs (Intel Xeon).", "r²SCAN single point, 3 runs (cell with vacuum): from 20 s (16 atoms, 190 k-points) to 30 s (20 atoms, 152 k-points) on 16 vCPUs (AMD EPYC), summing to 71 s.", "r²SCAN single point, 7 runs: from 11 s (2 atoms, 6,137 k-points) to 88 s (10 atoms, 285 k-points, cell with vacuum) on 4 vCPUs, summing to 4.0 min.", "Together these used 2.1 vCPU-hours.", "These runs were for 5 cuts of its faces together."]}}